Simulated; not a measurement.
{"formula": "RbBr", "space_group": "Fm-3m", "property": "the optical frequencies, with the atoms that move in each", "method": {"name": "lattice dynamics at Γ, starting from the crystal as relaxed in PBE0", "program": "our DFT code", "run_in": "PBE0", "as_run": ["Our DFT code calculated the vibrations at Γ by perturbation theory in PBE0, for the relaxed crystal."], "in_general": "The harmonic frequencies at the zone centre of the primitive cell are calculated in the ground state's own method and magnetic order, for a metal or an insulator. They leave out the longitudinal shift, anharmonicity and the rest of the zone, so they can't show that a crystal is stable. Against 15 or more crystals' measurements, r²SCAN's and HSE06's highest frequency was typically 2 or 3% off, more if soft. Our DFT code gives the force constants, or VASP the forces on displaced atoms, from which our own scripts take them. The scripts impose the crystal's symmetry and the acoustic sum rule, and find the modes."}, "notes": ["Our DFT code calculated the vibrations at Γ by perturbation theory in PBE0, for the relaxed crystal."], "structure": {"cell": {"a": 6.97}, "sites": [["Rb", "4a", 0, 0, 0], ["Br", "4b", 0.5, 0.5, 0.5]], "relaxed_in": "PBE0", "starting_structure": "a measured one from the Crystallography Open Database"}, "values": {"lowest_optical_vibration_at_Γ_in_cm⁻¹": 80, "highest_vibration_at_Γ_without_the_longitudinal_shift_in_cm⁻¹": 80}, "notes_on_the_results": {"notes": ["Optical vibrations at Γ in cm⁻¹: 80 (×3). Its kinetic energy is 52% Br and 48% Rb. In a polar crystal these are the transverse frequencies.", "Each element's frequency in cm⁻¹, if one of its atoms moved in every primitive cell, all in step, with the other atoms held, as a root mean square over sites and directions: Rb 55 and Br 57. The root mean square of all the frequencies at Γ, with the three acoustic ones as zero, is 56 cm⁻¹."]}, "run_times": {"this_calculation": ["Our DFT code, PBE0 DFPT Γ-point phonons with their ground state (2 atoms, 5×5×5 k-mesh): 17 s on 16 vCPUs (Intel Xeon)."]}}